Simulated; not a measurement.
{"series": "Al(iPr-amd)Cl2* (iPr-amd is N,N'-diisopropylacetamidinate, C8H17N2), on the clean faces of conductors", "what_changes": "the face", "about": "These values are gathered from the members' own records, and the series may have further members that aren't given here. A pair of members is compared in the methods that have both. The methods disagree on it if two put it in opposite orders, each by more than any stated margin, and it's otherwise too close to tell if one is within that margin. Signs are counted likewise. A percentage is null where the mean size is within the margin. Agreement between methods doesn't show that they're right.", "quantities": [{"quantity": "the energy of Al(iPr-amd)Cl2(g) → Al(iPr-amd)Cl2*, in eV", "methods_and_checks": ["Plane-wave PAW DFT. rev-vdW-DF2 made the structures and vibrations, from starts that learned potentials proposed, and r²SCAN+rVV10, optB88-vdW and RPBE are single points on those structures. optB88-vdW is close kin to rev-vdW-DF2, so their agreement shows little, and RPBE has no dispersion, so it binds large fragments too weakly. A star marks what is adsorbed. Each fragment is alone in its cell on a clean face, where a film that grows is crowded and rough. Energies are electronic, with no zero-point energy unless they say so. Against 9 binding energies of H, O and small molecules on Ru, Rh and Ir, derived from measurements, the mean absolute error was 0.33 eV (29% of the mean size) in rev-vdW-DF2, 0.49 (43%) in r²SCAN+rVV10, 0.33 (29%) in optB88-vdW and 0.29 (25%) in RPBE. In rev-vdW-DF2, all of them were too strong. RPBE's error is mostly that of NH₃ and two alkanes, which it binds too weakly or not at all. In rev-vdW-DF2, 7 differences between them of over 0.2 eV (0.61 on average) were 25% off, and 100% had the right sign. So rev-vdW-DF2 missed our pass mark (0.2 eV and 25%, with differences under 50% off and 85% right in sign). Trends between faces are barely tested. No measured case had a halogen, a precursor or a large ligand, or was on Mo or a compound. In all 26 whole reactions that were checked against tabulated enthalpies (of metal halides, carbonyls and RuO₄), all four methods put the way from the gaseous precursor to the film too far uphill, by a mean 1.6 to 1.9 eV a molecule (47% to 57% of the mean size). Their spread doesn't show this error, and how it's shared among the steps is unknown."], "members": [{"member": "CoAl(110)", "note": "It had the program's warning on its electronic state: unconfirmed nonmagnetic state.", "rev-vdW-DF2": -1.62, "r²SCAN+rVV10": -1.95, "optB88-vdW": -1.6, "RPBE": 1.04}, {"member": "NiAl(100)", "rev-vdW-DF2": -2.64, "r²SCAN+rVV10": -2.86, "optB88-vdW": -2.77, "RPBE": -0.11}, {"member": "NiAl(110)", "rev-vdW-DF2": -1.19, "r²SCAN+rVV10": -1.24, "optB88-vdW": -1.33, "RPBE": 0.82}, {"member": "Ni₂Al₃(10-11)", "note": "In DFT 2 of its 4 starts didn't stay whole, and the lowest of those became Al(iPr-amd)Cl* + Cl*, so this minimum may be a high and short-lived one, whose energy is no guide to how strongly the face binds it.", "rev-vdW-DF2": -1.73, "r²SCAN+rVV10": -1.82, "optB88-vdW": -1.9, "RPBE": 0.53}, {"member": "η₂-CuAl(001)", "rev-vdW-DF2": -1.69, "r²SCAN+rVV10": -1.83, "optB88-vdW": -1.84, "RPBE": 0.27}, {"member": "θ-CuAl₂(001)", "rev-vdW-DF2": -1.3, "r²SCAN+rVV10": -1.48, "optB88-vdW": -1.38, "RPBE": 1.07}, {"member": "θ-CuAl₂(101)", "rev-vdW-DF2": -1.13, "r²SCAN+rVV10": -1.35, "optB88-vdW": -1.24, "RPBE": 0.77}], "agreement": {"margin": 0.05, "all methods but RPBE": {"on_each_member's_sign": {"agree": 7, "disagree": 0}, "on_each_pair's_order": {"agree": 16, "disagree": 3, "too_close_to_tell": 2}}, "all methods": {"on_each_member's_sign": {"agree": 1, "disagree": 6}, "on_each_pair's_order": {"agree": 12, "disagree": 8, "too_close_to_tell": 1}}, "r²SCAN+rVV10 against rev-vdW-DF2": {"on_each_member's_sign": {"agree": 7, "disagree": 0}, "on_each_pair's_order": {"agree": 17, "disagree": 3, "too_close_to_tell": 1}, "mean_difference": -0.176, "mean_absolute_difference_as_percent_of_the_mean_size": 10.9, "mean_absolute_difference_in_changes_between_members_as_percent_of_their_mean_size": 19.7}, "optB88-vdW against rev-vdW-DF2": {"on_each_member's_sign": {"agree": 7, "disagree": 0}, "on_each_pair's_order": {"agree": 19, "disagree": 0, "too_close_to_tell": 2}, "mean_difference": -0.109, "mean_absolute_difference_as_percent_of_the_mean_size": 7.1, "mean_absolute_difference_in_changes_between_members_as_percent_of_their_mean_size": 12.3}, "RPBE against rev-vdW-DF2": {"on_each_member's_sign": {"agree": 1, "disagree": 6}, "on_each_pair's_order": {"agree": 14, "disagree": 4, "too_close_to_tell": 3}, "mean_difference": 2.24, "mean_absolute_difference_as_percent_of_the_mean_size": 138.8, "mean_absolute_difference_in_changes_between_members_as_percent_of_their_mean_size": 63.0}}}]}